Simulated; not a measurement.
{"reaction": "[Mn(H₂O)₆]²⁺ + C₆H₅O₇³⁻ ⇌ [Mn(C₆H₅O₇)(H₂O)₄]⁻ + 2 H₂O", "what": "Binding of C₆H₅O₇³⁻, to give Mn(II) with 1 × citrate, at a net charge of −1", "ligand": {"name": "citrate", "as_a_neutral_molecule": "C₆H₈O₇", "SMILES_without_its_movable_protons,_and_with_its_donors_numbered": "[O-:1]C(CC([O-:4])=[O:5])(CC([O-:6])=[O:7])C([O-:2])=[O:3]"}, "about": "An equilibrium in water at 25 °C and infinite dilution, of the sort that decides what wet etches, cleans and polishes dissolve and keep in solution. A complex here has one central atom, and is given in its lowest form found, with whatever number of bound waters that has. Ions and ligands are crossed to fill series, so many of these species would really precipitate, polymerise or react further, or form too slowly to be seen, and none of that is considered.", "series": ["Binding of C₆H₅O₇³⁻, to give M(II) with 1 × citrate, at a net charge of −1", "Binding of L, with a charge of −3, to give Mn(II) with 1 × L, at a net charge of −1", "Binding of C₆H₅O₇³⁻, to give Mn(II) with n × citrate, at a net charge of +2 − 3n"], "method": {"solvent": "There are two models of the water, both inside a continuum. The fuller one gives each solute 12 explicit outer waters, beyond any that are bound to its centre. The other has no outer waters. The continuum has no hydrogen bonds, and hydrates small or highly charged ions too weakly, so without outer waters a reaction that neutralises charge is often too favourable by many powers of ten.", "structures": "The learned potential OrbMol-v2, with a cheap continuum and corrections from DFT, searched the number of bound waters, the donors, the protons' places, the shape and the conformation. The lowest forms were then relaxed in B3LYP-D4 by PySCF, in C-PCM water with SMD's radii, with def2-SVP on H to F, def2-TZVP on heavier atoms (less the main groups' f functions), and diffuse functions on N, chalcogens and halogens. They were ranked by their free energy in ωB97M-V, the main method, less 8 kJ/mol for each bound water, which is our estimate of its gain from outer waters. The lowest was given outer waters, as were any close second and any likely form with one or two more bound waters, which may last only among outer ones. The lowest of those was then taken, by that method and the potential's vibrations, or by DFT's own where those were in doubt. It's used in every method. The model with no outer waters uses the form from which that cluster was begun, which needn't be its own lowest. Except under its clusters, a species is described below as it is with no outer waters.", "outer_waters": "The learned potential searched about 250 arrangements of the outer waters on that form, and B3LYP-D4 relaxed the whole of the likeliest cluster in which the solute keeps its protons and ligands. Its vibrations are from one-sided differences of DFT's forces, less the potential's estimate of their anharmonic error. A solute X has the chemical potential of X(H₂O)₁₂, less that of (H₂O)₁₂ at a twelfth of the liquid's concentration. One minimum so stands for the liquid's many arrangements. Bound waters may come off as it relaxes, which leaves more than 12 outer ones, and those further ones are subtracted at water's own chemical potential. The solute's conformation isn't searched again among the waters, so it may keep an inner hydrogen bond that they would really open. A free ligand, or an ion with only water's ligands, usually has the mean of two or three independent searches. Any CCSD(T) value with outer waters is ωB97M-V's, plus what CCSD(T) changes in the reaction without them, in which each proton is for this counted as H₃O⁺ less H₂O. There is none if a species has another form among the waters.", "free_energies": "All methods share the terms for nuclear motion: a rigid rotor with B3LYP-D4's unscaled harmonic vibrations, from differences of its forces, with Grimme's free-rotor entropy for modes under about 100 cm⁻¹. Small imaginary wavenumbers, which waters' nearly free turns often give, count as real. The terms include the spin's multiplicity and the symmetry number, which for a complex and its clusters is that of its donors on the nearest ideal polyhedron, halved if it's chiral and its ligand isn't. A linear complex has the whole molecule's, if that is larger. Other forms, conformers and orbital degeneracy aren't counted. Solutes are at 1 mol/L, and water is the pure liquid.", "stand_ins": "So it searched again, with a closed-shell element standing in for the centre, for the forms and outer waters of [Mn(C₆H₅O₇)(H₂O)₄]⁻. DFT relaxed both results with the real element, and the second was taken if it was clearly lower or a new form.", "energies": "Final energies are single points by PySCF, in the def2-TZVPD basis with density fitting, in SMD's continuum of water at 25 °C, with SMD18's radii for Br and I and at least 2 Å for each metal. Elements past Kr have def2's scalar-relativistic core potentials, and there is no other relativity, no spin–orbit coupling and no counterpoise correction. The second continuum is C-PCM, with 1.2 times the van der Waals radii (1.32 Å for H, and at least 2.4 Å for metals) and no surface tensions. The values in a vacuum are on the same structures. There most ions with two or more negative charges don't bind their last electrons, which only the basis holds in. Open shells are unrestricted. Several fillings of the centre's open shell were tried where its levels lie close.", "water": "With outer waters, a water molecule's chemical potential is the step from (H₂O)₁₂ to (H₂O)₁₃, by the means of about 16 searches of each. Without them, it's that of one molecule in the continuum, at 55.34 mol/L.", "properties": "Charges, spins and Wiberg's bond orders are of ωB97M-V's orbitals in SMD, in intrinsic atomic orbitals that are built on the free atoms' Hartree–Fock orbitals. The frontier levels are that calculation's too, where the lowest empty one is often a diffuse state, and the dipole is about the centre of mass.", "tests": "Of 464 species that were searched again with twice the starts, 13 came out over 14 kJ/mol lower with outer waters, which is 2.5 powers of ten in a constant, and 13 as much higher. The largest fall was 25 kJ/mol. Of 925 searches of outer waters on ions that had several, 1 ended over 25 kJ/mol above their middle one, or the lower of two. Such a stray is left out, but wouldn't be noticed in a complex with a ligand, which nearly always has only one. In 189 reactions with no outer waters, ωB97M-V/def2-QZVPPD was 2.9 kJ/mol from the main method on average (4.2% of their free energies' mean size). In 189 reactions with no outer waters, ωB97M-V by Psi4 was 0.9 kJ/mol from the main method on average (1.3% of their free energies' mean size).", "runs": "The runs below include those on rival forms, whose warnings needn't apply to the forms that are used."}, "results": [{"model": "with 12 outer waters", "equation": "[Mn(H₂O)₆]²⁺ + C₆H₅O₇³⁻ ⇌ [Mn(C₆H₅O₇)(H₂O)₄]⁻ + 2 H₂O", "known_error": "Against 553 binding constants that were measured, or follow from measured constants, ωB97M-V's values with 12 outer waters were 2.5 powers of ten off on average (50% of their mean size), with a mean error of +1.8. The other methods' average misses were: PBE0-D3(BJ) 3.3, r²SCAN-D4 2.9, CCSD(T) 2.5 (on 131). Between like-charged cases that differ only in the ion or the ligand, the 2741 changes were off by 67% of their measured mean size, and 92% of the 1754 of a power of ten or more had the right sign. Within one oxidation state, the 2708 changes were off by 67% of their measured mean size, and 92% of the 1736 of a power of ten or more had the right sign. The check of ωB97M-V, whose marks were 2 powers of ten, 50% and 85%, was missed. For the 80 with a ligand that we class, like this one, as binding by three or more donors, the mean error was +6.2, with a standard deviation of 4.0. For the 16 with this case's charges, the mean error was +4.6, with a standard deviation of 1.6. For the 22 with this ion, the mean error was +1.9, with a standard deviation of 3.3. For the 14 with this ligand, the mean error was +4.2, with a standard deviation of 1.5.", "scatter": "Independent searches of one solute's outer waters scatter by about 6 kJ/mol, which here is a standard deviation of about 1.4 in the value.", "log₁₀ K of binding": {"ωB97M-V": 8.9, "PBE0-D3(BJ)": 10.5, "r²SCAN-D4": 11.2}, "agreement": "The 3 methods agree in sign, and span 2.3, or 26% of ωB97M-V's value. They share the structures and the model of the water, whose errors aren't in that spread."}, {"model": "with no outer waters", "equation": "[Mn(H₂O)₆]²⁺ + C₆H₅O₇³⁻ ⇌ [Mn(C₆H₅O₇)(H₂O)₄]⁻ + 2 H₂O", "known_error": "Against 553 binding constants that were measured, or follow from measured constants, ωB97M-V's values with no outer waters were 9.3 powers of ten off on average (185% of their mean size), with a mean error of +9.3. The other methods' average misses were: PBE0-D3(BJ) 10.0, r²SCAN-D4 10.1, LC-ωPBE-D3(BJ) 10.4, CCSD(T) 9.1 (on 188). Between like-charged cases that differ only in the ion or the ligand, the 2741 changes were off by 121% of their measured mean size, and 93% of the 1754 of a power of ten or more had the right sign. Within one oxidation state, the 2708 changes were off by 120% of their measured mean size, and 93% of the 1736 of a power of ten or more had the right sign. The check of ωB97M-V, whose marks were 2 powers of ten, 50% and 85%, was missed. For the 80 with a ligand that we class, like this one, as binding by three or more donors, the mean error was +16.8, with a standard deviation of 9.9. For the 16 with this case's charges, the mean error was +13.9, with a standard deviation of 3.7. For the 22 with this ion, the mean error was +7.7, with a standard deviation of 5.3. For the 14 with this ligand, the mean error was +14.1, with a standard deviation of 5.5.", "log₁₀ K of binding": {"ωB97M-V": 14.7, "PBE0-D3(BJ)": 15.1, "r²SCAN-D4": 15.8, "LC-ωPBE-D3(BJ)": 14.8}, "agreement": "The 4 methods agree in sign, and span 1.1, or 7% of ωB97M-V's value. They share the structures and the model of the water, whose errors aren't in that spread.", "in_another_continuum": {"ωB97M-V in C-PCM": 25.1}}], "free_energy's_parts_kJ_per_mol": {"ωB97M-V energy in a vacuum": -2105.9, "ωB97M-V SMD solvation": 2010.4, "B3LYP-D4 nuclear motion, with spin and symmetry": 11.6, "total with no outer waters": -83.9, "ωB97M-V change to the model with outer waters": 33.2, "total with 12 outer waters": -50.7}, "species": [{"species": "[Mn(H₂O)₆]²⁺", "spin": "sextet", "spins_tried": ["sextet"], "ωB97M-V_⟨S²⟩": 8.752, "coordination_number": 6, "shape": "octahedral", "bonds_to_the_centre": [{"donor": "H₂O", "B3LYP-D4_lengths_Å": [2.21, 2.212, 2.213, 2.213, 2.215, 2.215], "ωB97M-V_bond_orders": [0.15, 0.15, 0.15, 0.15, 0.15, 0.15]}], "ωB97M-V_charges_e": {"Mn": 1.48, "H₂O, on average": 0.09}, "ωB97M-V_spin_on_the_centre": 4.81, "most_positive_proton": {"on": "O", "ωB97M-V_charge_e": 0.435, "B3LYP-D4_bond_length_Å": 0.971}, "ωB97M-V_levels_eV": {"highest filled": -10.016, "lowest empty": 0.285}, "ωB97M-V_dipole_D": 3.4, "ωB97M-V_SMD_solvation_energy_kJ_per_mol": -900.8, "B3LYP-D4_zero_point_energy_kJ_per_mol": 376.2, "symmetry_number": 24, "searched": {"relaxations by the learned potential": 264, "constitutions ranked by DFT": 10, "forms that DFT began to relax": 6}, "other_forms": [{"form": "[Mn(H₂O)₇]²⁺", "spin": "sextet", "shape": "capped trigonal prismatic", "donors": {"H₂O": 7}, "free_energy_above_it_with_no_outer_waters_kJ_per_mol": {"ωB97M-V": 15.7, "PBE0-D3(BJ)": 20.6, "r²SCAN-D4": 13.2, "LC-ωPBE-D3(BJ)": 22.6}}, {"form": "[Mn(H₂O)₅]²⁺", "spin": "sextet", "shape": "trigonal bipyramidal", "donors": {"H₂O": 5}, "free_energy_above_it_with_no_outer_waters_kJ_per_mol": {"ωB97M-V": 18.7, "PBE0-D3(BJ)": 15.2, "r²SCAN-D4": 19.7, "LC-ωPBE-D3(BJ)": 13.6}}], "forms_compared_with_outer_waters": {"about": "Each is from its own search, and as DFT left it. Their free energies are by ωB97M-V and the learned potential's vibrations, and are unsure by about 10 kJ/mol. ", "forms": [{"form": "[Mn(H₂O)₆]²⁺", "spin": "sextet", "shape": "octahedral", "donors": {"H₂O": 6}, "free_energy_kJ_per_mol": 0}, {"form": "[Mn(H₂O)₇]²⁺", "spin": "sextet", "shape": "capped trigonal prismatic", "donors": {"H₂O": 7}, "free_energy_kJ_per_mol": 14}]}, "its_clusters_with_outer_waters": [{"hydrogen_bonds_given_to_the_outer_waters": 12, "hydrogen_bonds_taken_from_them": 3, "ωB97M-V_charge_on_them_e": 0.6, "B3LYP-D4_bonds_to_the_centre_Å": {"H₂O": [2.188, 2.193, 2.224, 2.242, 2.256, 2.274]}, "ωB97M-V_chemical_potential_less_that_with_no_outer_waters_kJ_per_mol": -12.7}, {"hydrogen_bonds_given_to_the_outer_waters": 12, "hydrogen_bonds_taken_from_them": 4, "ωB97M-V_charge_on_them_e": 0.56, "B3LYP-D4_bonds_to_the_centre_Å": {"H₂O": [2.191, 2.219, 2.229, 2.239, 2.254, 2.256]}, "ωB97M-V_chemical_potential_less_that_with_no_outer_waters_kJ_per_mol": -19.8}]}, {"species": "C₆H₅O₇³⁻", "spin": "singlet", "the_ligands'_movable_protons_are_on": {"alcohol O": 1}, "most_positive_proton": {"on": "O", "ωB97M-V_charge_e": 0.385, "B3LYP-D4_bond_length_Å": 0.98}, "ωB97M-V_most_negative_donor's_charge_e": -0.79, "ωB97M-V_levels_eV": {"highest filled": -9.117, "lowest empty": 1.081}, "ωB97M-V_dipole_D": 4.81, "ωB97M-V_SMD_solvation_energy_kJ_per_mol": -1658.4, "B3LYP-D4_zero_point_energy_kJ_per_mol": 300.8, "symmetry_number": 1, "searched": {"relaxations by the learned potential": 264, "constitutions ranked by DFT": 3, "forms that DFT began to relax": 4}, "its_clusters_with_outer_waters": [{"hydrogen_bonds_given_to_the_outer_waters": 0, "hydrogen_bonds_taken_from_them": 10, "ωB97M-V_charge_on_them_e": -0.82, "ωB97M-V_chemical_potential_less_that_with_no_outer_waters_kJ_per_mol": -39.9}, {"hydrogen_bonds_given_to_the_outer_waters": 0, "hydrogen_bonds_taken_from_them": 12, "ωB97M-V_charge_on_them_e": -0.9, "ωB97M-V_chemical_potential_less_that_with_no_outer_waters_kJ_per_mol": -43.4}, {"hydrogen_bonds_given_to_the_outer_waters": 0, "hydrogen_bonds_taken_from_them": 12, "ωB97M-V_charge_on_them_e": -0.86, "ωB97M-V_chemical_potential_less_that_with_no_outer_waters_kJ_per_mol": -43.7}]}, {"species": "[Mn(C₆H₅O₇)(H₂O)₄]⁻", "spin": "sextet", "spins_tried": ["sextet"], "ωB97M-V_⟨S²⟩": 8.752, "coordination_number": 6, "shape": "octahedral", "opposite_each_other": ["H₂O and H₂O", "H₂O and carboxyl O (like atom 2) of C₆H₅O₇", "H₂O and carboxyl O (like atom 4) of C₆H₅O₇"], "bonds_to_the_centre": [{"donor": "carboxyl O (like atom 2) of C₆H₅O₇", "B3LYP-D4_lengths_Å": [2.12], "ωB97M-V_bond_orders": [0.2]}, {"donor": "carboxyl O (like atom 4) of C₆H₅O₇", "B3LYP-D4_lengths_Å": [2.18], "ωB97M-V_bond_orders": [0.17]}, {"donor": "H₂O", "B3LYP-D4_lengths_Å": [2.198, 2.242, 2.25, 2.282], "ωB97M-V_bond_orders": [0.16, 0.14, 0.14, 0.13]}], "ωB97M-V_charges_e": {"Mn": 1.45, "C₆H₅O₇": -2.59, "H₂O, on average": 0.04}, "ωB97M-V_spin_on_the_centre": 4.79, "the_ligands'_movable_protons_are_on": {"alcohol O": 1}, "most_positive_proton": {"on": "O", "ωB97M-V_charge_e": 0.431, "B3LYP-D4_bond_length_Å": 0.971}, "ωB97M-V_levels_eV": {"highest filled": -9.089, "lowest empty": 0.582}, "ωB97M-V_dipole_D": 29.66, "ωB97M-V_SMD_solvation_energy_kJ_per_mol": -487.3, "B3LYP-D4_zero_point_energy_kJ_per_mol": 564.4, "symmetry_number": 1, "searched": {"relaxations by the learned potential": 616, "constitutions ranked by DFT": 64, "forms that DFT began to relax": 18}, "other_forms": [{"form": "[Mn(C₆H₅O₇)(H₂O)₃]⁻", "spin": "sextet", "shape": "octahedral", "donors": {"alcohol OH of C₆H₅O₇": 1, "carboxyl O (like atom 4) of C₆H₅O₇": 1, "carboxyl O (like atom 2) of C₆H₅O₇": 1, "H₂O": 3}, "the_ligands'_movable_protons_are_on": {"alcohol O, bound to the centre": 1}, "free_energy_above_it_with_no_outer_waters_kJ_per_mol": {"ωB97M-V": -21.0, "PBE0-D3(BJ)": -23.6, "r²SCAN-D4": -18.0, "LC-ωPBE-D3(BJ)": -28.6}}, {"form": "[Mn(C₆H₅O₇)(H₂O)₂]⁻", "spin": "sextet", "shape": "trigonal bipyramidal", "donors": {"alcohol OH of C₆H₅O₇": 1, "carboxyl O (like atom 4) of C₆H₅O₇": 1, "carboxyl O (like atom 2) of C₆H₅O₇": 1, "H₂O": 2}, "the_ligands'_movable_protons_are_on": {"alcohol O, bound to the centre": 1}, "free_energy_above_it_with_no_outer_waters_kJ_per_mol": {"ωB97M-V": -4.0, "PBE0-D3(BJ)": -12.4, "r²SCAN-D4": -2.9, "LC-ωPBE-D3(BJ)": -18.4}}], "B3LYP-D4_harmonic_wavenumbers_cm⁻¹": "32 52 65 66 76 80 93 98 103 110 113 126 131 138 158 175 185 198 204 228 241 264 271 286 292 300 317 322 328 348 355 372 384 439 466 475 499 507 536 575 613 641 657 685 752 764 816 829 844 904 946 957 965 986 1070 1088 1105 1212 1243 1286 1305 1390 1406 1421 1429 1438 1450 1550 1561 1570 1574 1602 1604 1618 2943 3062 3064 3135 3194 3344 3523 3755 3758 3807 3810 3832 3836", "B3LYP-D4_atoms_Å": "Mn 0.000 0.000 0.000; O 0.966 4.759 -1.713; C 0.582 3.539 -1.088; C -0.828 3.153 -1.574; C -0.845 2.753 -3.047; O -0.264 3.525 -3.861; O -1.431 1.679 -3.380; C 0.603 3.815 0.438; C 0.605 2.558 1.299; O -0.399 1.771 1.208; O 1.604 2.315 2.020; C 1.619 2.414 -1.425; O 1.256 1.208 -1.207; O 2.735 2.732 -1.871; H -1.463 4.046 -1.455; H -1.255 2.367 -0.949; H -0.284 4.418 0.683; H 1.502 4.404 0.662; O -1.385 -1.126 1.370; O 1.735 -0.342 1.443; O -1.628 -0.111 -1.473; O 0.709 -1.920 -0.916; H 0.722 4.650 -2.658; H -1.381 -0.823 2.292; H -1.248 -2.086 1.417; H 1.806 0.547 1.874; H 1.530 -0.964 2.158; H -1.604 0.583 -2.207; H -2.522 -0.076 -1.099; H 0.032 -2.481 -1.327; H 1.231 -2.515 -0.353", "forms_compared_with_outer_waters": {"about": "Each is from its own search, and as DFT left it. Their free energies are by ωB97M-V and the learned potential's vibrations, and are unsure by about 10 kJ/mol. ", "forms": [{"form": "[Mn(C₆H₅O₇)(H₂O)₄]⁻", "spin": "sextet", "shape": "octahedral", "donors": {"carboxyl O (like atom 4) of C₆H₅O₇": 1, "carboxyl O (like atom 2) of C₆H₅O₇": 1, "H₂O": 4}, "the_ligands'_movable_protons_are_on": {"alcohol O": 1}, "free_energy_kJ_per_mol": 0}, {"form": "[Mn(C₆H₅O₇)(H₂O)₃]⁻", "spin": "sextet", "shape": "octahedral", "donors": {"alcohol OH of C₆H₅O₇": 1, "carboxyl O (like atom 4) of C₆H₅O₇": 1, "carboxyl O (like atom 2) of C₆H₅O₇": 1, "H₂O": 3}, "the_ligands'_movable_protons_are_on": {"alcohol O, bound to the centre": 1}, "free_energy_kJ_per_mol": 9}]}, "its_clusters_with_outer_waters": [{"hydrogen_bonds_given_to_the_outer_waters": 6, "hydrogen_bonds_taken_from_them": 10, "ωB97M-V_charge_on_them_e": -0.16, "B3LYP-D4_bonds_to_the_centre_Å": {"carboxyl O (like atom 2) of C₆H₅O₇": [2.137], "carboxyl O (like atom 4) of C₆H₅O₇": [2.32], "H₂O": [2.205, 2.208, 2.225, 2.258]}, "ωB97M-V_chemical_potential_less_that_with_no_outer_waters_kJ_per_mol": -43.5}], "the_first_cluster's_B3LYP-D4_atoms_Å": "Mn 0.000 0.000 0.000; O 1.565 4.772 -1.541; C 0.999 3.602 -0.968; C -0.458 3.448 -1.449; C -0.522 3.094 -2.927; O 0.050 3.892 -3.726; O -1.100 2.025 -3.284; C 1.056 3.809 0.568; C 0.920 2.538 1.394; O -0.181 1.884 1.342; O 1.903 2.147 2.069; C 1.844 2.346 -1.352; O 1.326 1.209 -1.159; O 3.001 2.513 -1.812; H -0.950 4.420 -1.294; H -0.977 2.706 -0.847; H 0.245 4.500 0.843; H 2.017 4.281 0.807; O -1.459 -1.018 1.336; O 1.708 -0.494 1.391; O -1.758 0.365 -1.281; O 0.535 -1.872 -1.041; H 1.292 4.773 -2.481; H -1.340 -0.675 2.254; H -1.255 -1.978 1.359; H 1.904 0.341 1.874; H 1.522 -1.199 2.064; H -1.553 0.971 -2.048; H -2.373 0.871 -0.704; H 0.190 -1.972 -1.972; H 1.526 -1.941 -1.065; O 0.110 0.118 -4.894; H -0.236 0.850 -4.333; H 1.087 0.108 -4.780; O 4.413 2.378 0.817; H 3.559 2.344 1.301; H 4.141 2.452 -0.115; O 2.898 -0.072 -4.702; H 3.265 -0.516 -5.482; H 3.153 0.885 -4.792; O -0.940 0.460 3.575; H -0.569 1.043 2.869; H -0.167 0.135 4.061; O 3.197 -1.788 -0.586; H 2.882 -1.275 0.189; H 3.612 -1.114 -1.181; O -0.480 -2.139 -3.504; H -1.445 -2.202 -3.432; H -0.314 -1.312 -4.031; O -0.386 -3.525 0.931; H -0.040 -3.104 0.107; H -0.765 -4.379 0.676; O 1.133 -2.582 3.015; H 0.624 -3.078 2.332; H 1.915 -3.125 3.195; O 4.289 0.077 -2.263; H 3.862 0.939 -2.040; H 3.889 -0.144 -3.131; O 3.385 2.588 -4.665; H 3.183 2.699 -3.714; H 2.556 2.822 -5.147; O 1.001 2.970 -6.043; H 0.704 2.047 -6.110; H 0.542 3.310 -5.227; O -2.913 1.986 0.716; H -1.986 2.098 1.020; H -3.340 1.468 1.415"}], "run_times": ["a search by a learned potential (OrbMol-v2, with a cheap continuum), with single points by B3LYP-D4 in C-PCM water in PySCF, 2 runs (3 to 22 atoms): 18 to 195 s each on 8 vCPUs (AMD EPYC).", "relaxation of the likeliest forms by B3LYP-D4 in C-PCM water, in PySCF, 3 runs (18 to 22 atoms): 229 to 803 s each on 8 vCPUs (AMD EPYC).", "a search by a learned potential (OrbMol-v2, with a cheap continuum), with single points and forces by B3LYP-D4 in C-PCM water in PySCF (22 atoms): 303 s on 8 vCPUs (AMD EPYC).", "relaxation of the likeliest forms by B3LYP-D4 in C-PCM water, in PySCF (3 atoms): 17 s on 4 vCPUs (AMD EPYC).", "vibrations by B3LYP-D4 in C-PCM water, in PySCF (3 atoms): 5 s on 4 vCPUs (AMD EPYC).", "def2-TZVPD single points in PySCF, in four functionals in SMD water, and in ωB97M-V also in C-PCM and a vacuum, 9 runs (3 to 22 atoms): 11 to 808 s each on 4 vCPUs (AMD EPYC, Intel Xeon).", "vibrations by B3LYP-D4 in C-PCM water, in PySCF, 5 runs (16 to 25 atoms): 174 to 1,295 s each on 16 vCPUs (AMD EPYC).", "a search of outer waters by a learned potential (OrbMol-v2, with a cheap continuum), 9 runs (54 to 67 atoms): 606 to 1,579 s each on 32 vCPUs (AMD EPYC, Intel Xeon).", "relaxation with outer waters by B3LYP-D4 in C-PCM water, in PySCF, 7 runs (54 to 58 atoms): 632 to 1,452 s each on 16 vCPUs (AMD EPYC, Intel Xeon).", "def2-TZVPD single points in PySCF, in three functionals in SMD water, 2 runs (55 atoms): 1,291 to 1,376 s each on 16 vCPUs (Intel Xeon).", "def2-TZVPD single points in PySCF, in three functionals in SMD water, 5 runs (54 to 58 atoms): 712 to 980 s each on 32 vCPUs (AMD EPYC, Intel Xeon).", "vibrations with outer waters by B3LYP-D4 in C-PCM water, in PySCF, 19 runs (54 to 67 atoms): 1,487 to 4,107 s each on 32 vCPUs (AMD EPYC, Intel Xeon).", "a search by a learned potential (OrbMol-v2, with a cheap continuum), with single points by B3LYP-D4 in C-PCM water in PySCF (18 atoms): 146 s on 16 vCPUs (Intel Xeon).", "a search by a learned potential (OrbMol-v2, with a cheap continuum), with single points and forces by B3LYP-D4 in C-PCM water in PySCF (34 atoms): 1,331 s on 16 vCPUs (AMD EPYC).", "relaxation of the likeliest forms by B3LYP-D4 in C-PCM water, in PySCF, 2 runs (34 atoms): 1,939 to 2,098 s each on 16 vCPUs (AMD EPYC).", "a search by a learned potential (OrbMol-v2, with a cheap continuum and a closed-shell stand-in for the centre), with single points and forces by B3LYP-D4 in C-PCM water in PySCF (34 atoms): 1,775 s on 16 vCPUs (AMD EPYC).", "def2-TZVPD single points in PySCF, in four functionals in SMD water, and in ωB97M-V also in C-PCM and a vacuum, 3 runs (25 to 31 atoms): 1,650 to 1,991 s each on 8 vCPUs (AMD EPYC, Intel Xeon).", "def2-TZVPD single points in PySCF, in four functionals in SMD water, and in ωB97M-V also in C-PCM and a vacuum (34 atoms): 1,786 s on 16 vCPUs (Intel Xeon).", "vibrations by B3LYP-D4 in C-PCM water, in PySCF, 2 runs (28 to 31 atoms): 1,435 to 2,030 s each on 32 vCPUs (AMD EPYC).", "relaxation with outer waters by B3LYP-D4 in C-PCM water, in PySCF, 4 runs (64 to 67 atoms): 1,609 to 3,432 s each on 32 vCPUs (AMD EPYC, Intel Xeon).", "a search of outer waters by a learned potential (OrbMol-v2, with a cheap continuum), with a closed-shell stand-in for the centre, 2 runs (64 to 67 atoms): 1,941 to 1,979 s each on 32 vCPUs (AMD EPYC).", "def2-TZVPD single points in PySCF, in three functionals in SMD water, 2 runs (64 to 67 atoms): 1,555 to 1,680 s each on 60 vCPUs (Intel Xeon)."]}